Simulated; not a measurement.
{"formula": "CaLa2HfO6", "space_group": "P2_1/c", "property": "band gap", "method": {"name": "HSE06, without phonons or spin–orbit coupling, but for the values that name the coupling", "program": "dft"}, "notes": ["HSE06's band edges were sought on its k-mesh, at points where the ground state's bands lie at or near their edges, and where its own levels pointed to a narrower gap. So a place that symmetry doesn't fix is usually taken from those bands, and is only rough.", "The change that spin–orbit coupling makes to the gap is from HSE06 made self-consistent with it.", "Coordinates of k are in the reciprocal axes of the conventional cell."], "values": {"band_gap_eV": 6.37, "gap_type": "indirect", "valence_top_at": "near k = (0.3, 0.1, −0.34)", "conduction_bottom_at": "zone-boundary point k = (0.5, 0, 0)", "least_direct_gap_eV": 6.43, "least_direct_gap_at": "near k = (0.3, 0.1, −0.34)", "band_gap_with_spin_orbit_eV": 6.36, "least_direct_gap_with_spin_orbit_eV": 6.42}, "structure": {"cell": {"a": 5.784, "b": 6.003, "c": 10.135, "beta": 124.63}, "sites": [["Ca", "2a", 0, 0, 0], ["La", "4e", 0.2316, 0.0513, 0.7469], ["Hf", "2d", 0.5, 0, 0.5], ["O", "4e", 0.1504, 0.1834, 0.4423], ["O", "4e", 0.25, 0.7121, 0.4301], ["O", "4e", 0.3859, 0.0534, 0.2655]], "relaxed_in": "r²SCAN", "starting_structure": "a calculated one from the Open Quantum Materials Database"}, "ground_state": {"method": "r²SCAN", "program": "dft", "energy_above_hull_meV_per_atom": 0, "band_gap_eV": 4.97, "band_gap_with_spin_orbit_eV": 4.97, "magnetic_order": "none"}, "notes_on_the_results": {"on_the_method": {"known_error": "In our tests on 19 crystals other than halides to which it gave over 6 eV, HSE06 missed the measured gap, mostly an edge of absorption, by 0.65 eV on average, and was usually too narrow."}}, "run_times": {"this_property": ["HSE06 single point with band energies, 2 runs (20 atoms): 20 s (18 k-points, bands at 2 k-points) and 41 s (24 k-points, bands at 7 k-points) on 16 vCPUs (AMD EPYC).", "HSE06+SOC single point with band energies (20 atoms, 18 k-points, bands at 2 k-points): 2.3 min on 32 vCPUs (AMD EPYC).", "Together these used 89 vCPU-minutes."]}}